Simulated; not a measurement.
{"material": "amorphous SiO₂/largely crystalline HfO₂ with an oxide layer of 75% Ho and 25% Ce", "family": "dipole layers between amorphous silica and largely crystalline hafnia", "design": {"dopant": "Ho", "codopant": "Ce", "share": 25}, "added_cations_1e14_per_cm2": {"Ce": 1.81, "Ho": 5.44}, "method": "Learned potentials made this structure. NEP89 quenched the two films, and PET-MAD relaxed them, and then, with every mass set to 25 u, melted the middle of the stack at 5000 K, held it at 3200 K for 4.5 ps, cooled it to 1400 K in 9 ps and then to 100 K, and relaxed it. r²SCAN in our DFT code at 500 eV (PAW, Γ point, dipole correction) then relaxed it for up to 12 steps, towards 0.12 eV/Å. Atoms tagged 0 stayed where the potentials put them, and those tagged 2 moved as one body. The undoped stacks' and crystalline oxides' values were calculated beforehand in our DFT code, with the same PAW files. A threshold shift is the vacuum step of a blank, which is the same stack with a layer of HfO₂, less this stack's. The learned potential is poor for open 4f shells, so it melted Y in place of Ho, and only the DFT relaxation tells the two apart. There Ho is trivalent, with its 4f electrons held in the core, so their levels are left out of the gap.", "check_against_measurements": "This method missed its check: for six elements, differences between mean shifts were 0.32 V off, where 0.25 was allowed and predicting no change gives 0.44. That supports a large change's direction, and not its size. The other quantities are unchecked. No measured shift was compared for Ce. No measured shift was compared for Ho.", "limits": "There is no silicon channel, gate metal or fixed charge, and the layer was put at the interface by hand. The potentials have no explicit long-range electrostatics. PET-MAD's energies favour large dipoles more than r²SCAN's do, so it probably exaggerates differences between layers. The slab's free faces can set its gap. The melt's height is fixed by an assumed volume for each oxide, which the added thickness mostly repeats.", "note": "This is one small glass. Its step scatters from glass to glass by 0.6 to 1.2 V, depending on the layer, so only the mean of many is a prediction. A state's shares are as our DFT code divides it among the atoms, and another division would give other shares.", "caution": "Some of these results are doubtful; see the notes after them.", "zero_of_the_shifts": "The blank only adds HfO₂ to HfO₂, which should shift nothing, yet its vacuum step lies 0.26 ± 0.05 V from that of the stack with no layer, for an unknown cause. So the zero of these shifts is unsure by about that much, and those from the blank were mostly more negative than the measured ones.", "threshold_shift_of_all_cells_V": {"mean": -0.411, "standard_error": 0.067, "cells": 126, "mean_from_the_stack_with_no_layer": -0.133}, "r2SCAN": {"vacuum_step_hafnia_less_silica_eV": -0.773, "slab_gap_eV": 0.438, "highest_filled_state_shares": {"Si": 0.0, "O": 0.93, "Hf": 0.06, "Ho": 0.0, "Ce": 0.0}, "lowest_empty_state_shares": {"Si": 0.0, "O": 0.04, "Hf": 0.0, "Ho": 0.0, "Ce": 0.96}, "threshold_shift_V": -0.7, "largest_force_left_eV_per_angstrom": 0.055, "dopants": {"Ce": {"effective_coordination_number": 4.39, "oxygen_bond_angstrom": 2.185, "share_of_its_oxygens_on_Si": 0.56, "share_of_its_oxygens_on_Hf": 0.33}, "Ho": {"effective_coordination_number": 5.13, "oxygen_bond_angstrom": 2.261, "share_of_its_oxygens_on_Si": 0.3, "share_of_its_oxygens_on_Hf": 0.77}}, "Si_O_Si_bridges": 42, "oxygens_on_one_Si": 12, "O_O_bonds": 0}, "structure_from_the_learned_potentials": {"cell_angstrom": [10.5, 10.5, 29.0], "elements": "Si Si O O O O O Si O O Si O O O Si O O O Si O O Si Si O O O O Si O O O O Si O Si O Si O Si O O O O O Si O Si Si Si O O Si Si O O O O O O Si O O O O O Si O Si Si O Si O O O O Hf O Hf Hf Hf O O O O O O Hf Hf Hf O O O Hf Hf Hf O O O O O Hf O O O O Hf Hf O O Hf O Hf O O O Hf Hf O O O Hf Hf O O Hf O Hf Hf O Hf O Hf O O O O O O O O O O O O Ho O Ce O Ho Ce O O O Ho O O O Ho O Ho O O Ho O O", "tags": "000111010100000011001001000110110001111011011111100000000101101100010110222122122112112112122112112122221111222212121212121111222122111111112222111111111111111111111", "positions_angstrom": [[7.484, 8.54, 6.061], [7.099, 0.85, 6.05], [1.597, 6.34, 5.719], [6.474, 9.538, 12.219], [4.799, 6.114, 11.41], [8.573, 7.686, 10.335], [4.735, 9.194, 8.728], [1.568, 7.935, 10.94], [6.748, 2.186, 5.184], [2.396, 2.061, 12.653], [2.865, 2.581, 6.186], [6.34, 3.605, 7.294], [8.898, 7.745, 6.108], [1.711, 3.65, 5.75], [1.023, 4.974, 6.361], [5.766, 0.5, 6.95], [5.806, 8.128, 14.387], [8.274, 7.953, 13.447], [5.43, 6.338, 5.825], [4.28, 2.982, 5.546], [7.004, 1.673, 11.669], [6.027, 9.98, 8.2], [9.657, 0.68, 7.88], [9.918, 2.815, 11.415], [5.428, 6.012, 7.44], [2.886, 7.628, 7.676], [1.308, 4.886, 7.963], [7.02, 9.038, 13.7], [1.256, 6.467, 10.284], [9.919, 5.189, 6.169], [6.623, 0.081, 9.601], [0.342, 7.786, 14.62], [6.574, 5.019, 8.077], [10.076, 2.051, 8.674], [5.82, 3.424, 5.753], [1.542, 3.169, 9.926], [7.112, 0.155, 11.175], [4.779, 3.522, 11.706], [1.902, 7.535, 14.049], [6.456, 7.503, 5.395], [3.653, 1.779, 10.294], [9.919, 4.679, 9.647], [7.07, 8.876, 7.609], [1.373, 0.701, 17.878], [4.929, 4.759, 10.605], [6.397, 4.844, 9.711], [9.386, 7.0, 14.252], [3.831, 2.138, 11.894], [9.335, 9.132, 10.262], [3.097, 2.569, 7.786], [2.08, 8.963, 5.59], [1.762, 10.338, 6.42], [2.645, 7.499, 6.071], [8.332, 1.097, 7.07], [2.472, 10.2, 7.864], [7.482, 9.965, 5.25], [10.321, 6.966, 8.12], [2.714, 8.665, 10.102], [4.007, 6.961, 5.382], [0.504, 5.786, 9.042], [4.727, 1.253, 12.919], [2.395, 1.121, 5.666], [9.467, 9.876, 8.817], [3.834, 4.346, 9.488], [0.201, 0.15, 6.75], [9.241, 6.435, 6.998], [7.943, 5.784, 7.69], [10.434, 3.057, 9.938], [3.154, 8.936, 8.598], [0.303, 8.896, 10.873], [3.016, 2.944, 9.333], [5.884, 4.93, 5.097], [5.54, 4.214, 21.886], [5.543, 7.715, 21.88], [8.068, 0.721, 22.08], [10.064, 7.236, 19.801], [8.065, 7.719, 22.077], [4.284, 0.714, 23.464], [4.645, 8.139, 16.282], [9.534, 4.217, 23.476], [2.814, 7.711, 22.071], [1.178, 0.824, 15.107], [1.594, 6.172, 20.204], [0.293, 0.727, 21.882], [7.081, 0.668, 17.58], [3.023, 8.365, 17.446], [4.285, 4.212, 23.469], [3.19, 4.496, 15.509], [0.495, 0.931, 19.705], [5.574, 2.466, 23.843], [9.465, 5.498, 19.209], [0.29, 4.215, 21.892], [9.534, 7.718, 23.464], [8.149, 9.758, 18.632], [8.302, 3.735, 19.645], [3.134, 2.46, 23.898], [2.372, 4.056, 17.464], [7.026, 2.491, 20.38], [0.326, 9.469, 23.826], [6.529, 2.245, 15.624], [1.702, 9.465, 22.359], [0.292, 7.713, 21.882], [2.818, 0.718, 22.073], [3.135, 9.462, 23.884], [7.437, 4.058, 17.959], [5.238, 1.418, 16.944], [3.907, 0.51, 20.226], [8.764, 6.427, 15.589], [8.384, 5.972, 23.897], [9.537, 0.718, 23.467], [5.545, 0.725, 21.884], [1.698, 2.465, 22.372], [9.725, 9.884, 19.765], [5.573, 9.466, 23.831], [9.795, 2.41, 19.438], [6.95, 5.967, 22.369], [1.259, 2.342, 16.595], [8.065, 4.218, 22.089], [2.715, 8.73, 14.83], [3.135, 5.967, 23.895], [5.828, 7.564, 19.726], [6.952, 9.469, 22.368], [2.013, 9.779, 20.264], [8.52, 7.81, 18.618], [8.346, 1.14, 15.914], [4.464, 1.638, 18.781], [4.283, 7.712, 23.459], [1.698, 5.962, 22.371], [8.387, 9.468, 23.895], [2.664, 7.918, 19.342], [0.324, 5.969, 23.843], [6.95, 2.468, 22.374], [3.55, 2.219, 15.964], [4.665, 10.258, 16.061], [9.828, 2.355, 16.54], [1.42, 3.612, 14.944], [2.158, 2.236, 20.258], [4.337, 9.15, 19.74], [6.928, 6.012, 20.225], [9.322, 10.009, 16.85], [8.386, 2.467, 23.903], [5.574, 5.966, 23.836], [0.326, 2.464, 23.846], [2.814, 4.214, 22.086], [2.862, 4.439, 19.534], [4.082, 6.432, 19.436], [6.634, 2.716, 13.469], [2.024, 7.833, 12.462], [5.134, 6.075, 13.564], [8.366, 5.842, 11.457], [2.52, 6.068, 14.251], [6.9, 9.316, 20.202], [8.683, 2.18, 14.083], [0.288, 2.479, 13.432], [9.781, 5.959, 13.049], [4.426, 6.193, 15.912], [8.685, 10.252, 11.214], [7.86, 6.056, 17.483], [7.028, 5.025, 12.829], [3.258, 0.551, 14.441], [4.708, 4.087, 14.313], [0.77, 7.955, 18.448], [0.924, 9.363, 16.619], [6.068, 7.768, 17.674], [7.503, 10.254, 14.605]]}, "structure_after_r2SCAN": {"cell_angstrom": [10.5, 10.5, 29.0], "elements": "Si Si O O O O O Si O O Si O O O Si O O O Si O O Si Si O O O O Si O O O O Si O Si O Si O Si O O O O O Si O Si Si Si O O Si Si O O O O O O Si O O O O O Si O Si Si O Si O O O O Hf O Hf Hf Hf O O O O O O Hf Hf Hf O O O Hf Hf Hf O O O O O Hf O O O O Hf Hf O O Hf O Hf O O O Hf Hf O O O Hf Hf O O Hf O Hf Hf O Hf O Hf O O O O O O O O O O O O Ho O Ce O Ho Ce O O O Ho O O O Ho O Ho O O Ho O O", "tags": "000111010100000011001001000110110001111011011111100000000101101100010110222122122112112112122112112122221111222212121212121111222122111111112222111111111111111111111", "positions_angstrom": [[7.484, 8.54, 6.061], [7.099, 0.85, 6.05], [1.597, 6.34, 5.719], [6.449, 9.655, 12.143], [4.711, 6.239, 11.293], [8.423, 7.792, 10.254], [4.735, 9.194, 8.728], [1.526, 7.936, 10.9], [6.748, 2.186, 5.184], [2.408, 2.113, 12.604], [2.865, 2.581, 6.186], [6.34, 3.605, 7.294], [8.898, 7.745, 6.108], [1.711, 3.65, 5.75], [1.023, 4.974, 6.361], [5.766, 0.5, 6.95], [5.783, 8.193, 14.247], [8.262, 8.016, 13.295], [5.43, 6.338, 5.825], [4.28, 2.982, 5.546], [6.976, 1.802, 11.531], [6.027, 9.98, 8.2], [9.657, 0.68, 7.88], [9.96, 2.798, 11.405], [5.428, 6.012, 7.44], [2.886, 7.628, 7.676], [1.308, 4.886, 7.963], [7.007, 9.102, 13.594], [1.256, 6.454, 10.272], [9.919, 5.189, 6.169], [6.642, 0.124, 9.552], [0.325, 7.827, 14.504], [6.574, 5.019, 8.077], [10.076, 2.051, 8.674], [5.82, 3.424, 5.753], [1.549, 3.202, 9.904], [7.11, 0.268, 11.116], [4.739, 3.655, 11.669], [1.895, 7.601, 13.961], [6.456, 7.503, 5.395], [3.698, 1.851, 10.268], [9.904, 4.68, 9.636], [7.07, 8.876, 7.609], [1.347, 0.793, 17.702], [4.88, 4.86, 10.544], [6.382, 4.888, 9.707], [9.365, 7.066, 14.119], [3.844, 2.239, 11.859], [9.281, 9.183, 10.25], [3.097, 2.569, 7.786], [2.08, 8.963, 5.59], [1.762, 10.338, 6.42], [2.645, 7.499, 6.071], [8.332, 1.097, 7.07], [2.472, 10.2, 7.864], [7.482, 9.965, 5.25], [10.321, 6.966, 8.12], [2.637, 8.721, 10.076], [4.007, 6.961, 5.382], [0.5, 5.776, 9.034], [4.763, 1.388, 12.885], [2.395, 1.121, 5.666], [9.484, 9.876, 8.806], [3.817, 4.41, 9.416], [0.201, 0.15, 6.75], [9.241, 6.435, 6.998], [7.943, 5.784, 7.69], [10.443, 3.061, 9.93], [3.154, 8.936, 8.598], [0.199, 8.814, 10.902], [3.022, 2.99, 9.312], [5.884, 4.93, 5.097], [5.408, 4.373, 21.654], [5.41, 7.874, 21.647], [7.936, 0.88, 21.848], [9.972, 7.34, 19.569], [7.933, 7.878, 21.845], [4.152, 0.874, 23.231], [4.576, 8.255, 16.124], [9.401, 4.376, 23.243], [2.682, 7.87, 21.838], [1.192, 0.912, 14.959], [1.487, 6.286, 19.974], [0.161, 0.886, 21.65], [7.053, 0.8, 17.416], [2.964, 8.519, 17.281], [4.153, 4.372, 23.236], [3.203, 4.573, 15.412], [0.395, 1.056, 19.501], [5.442, 2.626, 23.611], [9.335, 5.617, 18.954], [0.157, 4.374, 21.66], [9.402, 7.877, 23.232], [8.108, 9.881, 18.457], [8.189, 3.846, 19.39], [3.002, 2.62, 23.666], [2.384, 4.149, 17.34], [6.889, 2.654, 20.143], [0.193, 9.628, 23.594], [6.499, 2.309, 15.441], [1.57, 9.624, 22.127], [0.159, 7.872, 21.649], [2.686, 0.877, 21.84], [3.003, 9.622, 23.652], [7.318, 4.177, 17.713], [5.226, 1.525, 16.797], [3.793, 0.653, 20.018], [8.71, 6.491, 15.434], [8.252, 6.132, 23.664], [9.405, 0.878, 23.234], [5.412, 0.884, 21.652], [1.566, 2.624, 22.14], [9.654, 9.985, 19.611], [5.441, 9.625, 23.598], [9.648, 2.478, 19.145], [6.818, 6.126, 22.136], [1.278, 2.453, 16.472], [7.933, 4.377, 21.857], [2.698, 8.814, 14.714], [3.003, 6.127, 23.662], [5.725, 7.721, 19.518], [6.82, 9.628, 22.135], [1.904, 9.917, 20.046], [8.463, 7.944, 18.38], [8.331, 1.238, 15.764], [4.38, 1.781, 18.593], [4.15, 7.871, 23.226], [1.565, 6.121, 22.139], [8.254, 9.627, 23.663], [2.565, 8.055, 19.162], [0.192, 6.128, 23.61], [6.818, 2.628, 22.142], [3.531, 2.318, 15.797], [4.662, 10.366, 15.916], [9.859, 2.46, 16.277], [1.436, 3.726, 14.815], [2.025, 2.396, 20.03], [4.237, 9.305, 19.535], [6.84, 6.175, 19.985], [9.329, 10.158, 16.709], [8.254, 2.626, 23.67], [5.441, 6.125, 23.603], [0.194, 2.624, 23.613], [2.682, 4.373, 21.854], [2.849, 4.591, 19.395], [3.986, 6.57, 19.252], [6.632, 2.877, 13.358], [2.048, 7.897, 12.392], [5.016, 6.198, 13.44], [8.301, 5.972, 11.352], [2.537, 6.14, 14.121], [6.808, 9.458, 19.974], [8.646, 2.248, 13.928], [0.305, 2.509, 13.412], [9.744, 6.026, 12.906], [4.388, 6.304, 15.775], [8.681, 10.339, 11.187], [7.742, 6.195, 17.304], [6.96, 5.213, 12.685], [3.264, 0.639, 14.326], [4.757, 4.221, 14.223], [0.693, 8.091, 18.242], [0.903, 9.502, 16.459], [6.01, 7.889, 17.481], [7.535, 10.275, 14.521]]}, "notes_on_the_results": {"known_limit": "Where our DFT code holds a lanthanide's 4f shell in the core, it uses pslibrary's PAW files with an added f projector. That projector was set by agreement with VASP, so a repeat in VASP isn't wholly independent. "}, "run_times": ["melt and quench of 2 cells with the learned potential PET-MAD, 64 runs (165 atoms): 2,097 to 5,542 s each on 4 vCPUs (AMD EPYC, Intel Xeon).", "r²SCAN relaxation in our DFT code, 128 runs (165 atoms): 341 to 6,477 s each on 16 vCPUs (AMD EPYC, Intel Xeon).", "HSE06 single point in our DFT code, 4 runs (165 atoms): 601 to 777 s each on 16 vCPUs (AMD EPYC)."]}